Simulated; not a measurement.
{"formula": "NiPt4Cu3", "space_group": "I4/mmm", "property": "Bader charges", "method": {"name": "r²SCAN, with Bader's analysis of the density", "program": "our DFT code", "known_error": "In our tests on over 100 crystals, our DFT code's and VASP's mean charges of an element differed by 0.01 e in the median, and by about 0.3 e at most, in perchlorates, where our DFT code's match a calculation with all the electrons."}, "notes": ["A Bader charge is not an oxidation state: in a salt it's usually smaller, and in an alloy it also counts how the atoms share the space.", "Our own script averages the atoms' charges, and gives any maximum of the density on a bond between two like atoms of a non-metal or metalloid to those atoms.", "Electrons between the atoms, as in an electride, count as an atom's unless the density has a maximum there.", "The values leave out spin–orbit coupling.", "The remaining notes are on the crystal's structure and ground state.", "r²SCAN can give a metal moments that are too large, or that the real one lacks, and can choose the wrong order."], "values": {"mean_charges_e": {"Ni": 0.48, "Pt": -0.42, "Cu": 0.4}, "mean_basin_volumes_Å3": {"Ni": 9.9, "Pt": 16.8, "Cu": 10.0}}, "structure": {"cell": {"a": 3.879, "c": 14.231}, "sites": [["Ni", "2a", 0, 0, 0], ["Pt", "8g", 0, 0.5, 0.1236], ["Cu", "2b", 0, 0, 0.5], ["Cu", "4e", 0, 0, 0.2498]], "relaxed_in": "r²SCAN", "starting_structure": "a calculated one from the Alexandria database"}, "ground_state": {"method": "r²SCAN", "program": "our DFT code", "energy_above_hull_meV_per_atom": 20, "magnetic_order": "antiferromagnetic"}, "run_times": {"this_property": ["Our DFT code, r²SCAN single point with Bader charges (32 atoms, 200 k-points, spin-polarised): 1.9 min on 16 vCPUs (AMD EPYC)."]}}